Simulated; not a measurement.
{"material": "amorphous SiO₂/largely crystalline HfO₂ with an oxide layer of 50% Ta and 50% Y, at 3.6×10¹⁴ cations/cm²", "family": "thinner and thicker dipole layers between amorphous silica and largely crystalline hafnia", "design": {"dopant": "Y", "codopant": "Ta", "share": 50, "cations": 4}, "added_cations_1e14_per_cm2": {"Ta": 1.81, "Y": 1.81}, "method": "Learned potentials made this structure. NEP89 quenched the two films, and PET-MAD relaxed them, and then, with every mass set to 25 u, melted the middle of the stack at 5000 K, held it at 3200 K for 4.5 ps, cooled it to 1400 K in 9 ps and then to 100 K, and relaxed it. r²SCAN at 500 eV (PAW, Γ point, dipole correction) then relaxed it for up to 12 steps, towards 0.12 eV/Å. Atoms tagged 0 stayed where the potentials put them, and those tagged 2 moved as one body. The undoped stacks' and crystalline oxides' values were calculated beforehand in the DFT code, with the same PAW files. A threshold shift is the vacuum step of a blank, which is the same stack with a layer of HfO₂, less this stack's. The blank's layer has as many cations as this one. What HSE06 adds to the blank is taken from a blank with eight. No cell was tested for whether bonds still join the silica to the hafnia.", "check_against_measurements": "At this dose the method failed its check. With La, Al and Y, mean shifts from the blank were 0.165 V off, where predicting no shift gives 0.166, though the three came out in the measured order. From the stack with no layer, which wasn't the check's zero, they were 0.05 V off. The measured values were interpolated or scaled from other doses, and the other elements and quantities are unchecked at this one. Measured with Ta alone, in other stacks: about +0.1 V from a cap of unknown dose (Sato et al., VLSI Symposium 2008). Measured with Y alone, in other stacks: −0.14 V for 0.1 nm of its oxide, and −0.22 V for 0.7 nm (Zheng et al., IEEE Transactions on Electron Devices, 2022).", "limits": "There is no silicon channel, gate metal or fixed charge, and the layer was put at the interface by hand. The potentials have no explicit long-range electrostatics. PET-MAD's energies favour large dipoles more than r²SCAN's do, so it probably exaggerates differences between layers. The slab's free faces can set its gap. The melt's height is fixed by an assumed volume for each oxide, which the added thickness mostly repeats.", "note": "This is one small glass. Its step scatters from glass to glass by 0.6 to 1.2 V, depending on the layer, so only the mean of many is a prediction. A state's shares are as the DFT code divides it among the atoms, and another division would give other shares.", "zero_of_the_shifts": "The blank only adds HfO₂ to HfO₂, which should shift nothing, yet its vacuum step lies 0.21 ± 0.05 V from that of the stack with no layer, for an unknown cause. So the zero of these shifts is unsure by about that much, and those from the blank were mostly more negative than the measured ones. This layer's mean shift is negative from the blank and positive from the stack with no layer, so the calculation doesn't show which way it moves a threshold.", "threshold_shift_of_all_cells_V": {"mean": -0.13, "standard_error": 0.082, "cells": 127, "mean_from_the_stack_with_no_layer": 0.084}, "r2SCAN": {"vacuum_step_hafnia_less_silica_eV": -0.471, "slab_gap_eV": 3.66, "highest_filled_state_shares": {"Si": 0.0, "O": 0.95, "Hf": 0.04, "Ta": 0.0, "Y": 0.0}, "lowest_empty_state_shares": {"Si": 0.43, "O": 0.55, "Hf": 0.01, "Ta": 0.01, "Y": 0.0}, "threshold_shift_V": -0.54, "largest_force_left_eV_per_angstrom": 0.545, "dopants": {"Ta": {"effective_coordination_number": 5.23, "oxygen_bond_angstrom": 1.937, "share_of_its_oxygens_on_Si": 0.36, "share_of_its_oxygens_on_Hf": 0.64}, "Y": {"effective_coordination_number": 5.06, "oxygen_bond_angstrom": 2.255, "share_of_its_oxygens_on_Si": 0.09, "share_of_its_oxygens_on_Hf": 0.91}}, "Si_O_Si_bridges": 45, "oxygens_on_one_Si": 6, "O_O_bonds": 0}, "structure_from_the_learned_potentials": {"cell_angstrom": [10.5, 10.5, 28.0], "elements": "Si O Si Si Si O O O O Si O O Si O O O O O Si O O Si O O Si Si O Si O Si O O O O Si O O Si O Si O O O Si Si O Si Si Si O Si O O O Si O O O O O O O O Si O O O O O Si O O Hf O Hf O O O O O O Hf O O O Hf Hf O Hf O O Hf Hf Hf O O Hf O Hf O O Hf Hf Hf O Hf O O O Hf O O Hf Hf Hf O O O O O O Hf O O Hf O O O O O O O O O O Hf O O Hf Hf O O O O Ta Y Ta O O O O O O O O Y", "tags": "000010011100010000011100110110011101101110000110110000111001101111001000221212122212212122222111211121122122221122122121122111222221111112111111111111111111", "positions_angstrom": [[8.664, 9.329, 6.265], [10.185, 8.838, 6.204], [7.684, 6.596, 6.118], [7.259, 2.282, 8.544], [4.741, 9.334, 11.963], [2.057, 10.131, 6.186], [5.978, 1.662, 7.75], [2.798, 5.627, 11.459], [4.602, 7.65, 12.033], [2.812, 2.386, 9.085], [9.453, 3.037, 5.271], [3.985, 9.291, 7.661], [4.941, 5.082, 6.291], [10.071, 10.368, 9.695], [10.035, 4.465, 7.52], [1.264, 8.725, 8.249], [8.048, 9.364, 7.785], [1.68, 3.224, 8.317], [7.469, 8.053, 8.584], [7.4, 1.687, 13.91], [3.606, 7.337, 9.589], [2.363, 0.301, 13.738], [6.226, 5.941, 5.775], [8.746, 0.332, 5.654], [5.264, 4.409, 9.241], [4.052, 6.528, 10.935], [8.416, 2.32, 7.428], [9.112, 0.856, 10.567], [4.13, 3.264, 9.407], [5.539, 1.998, 6.204], [4.389, 0.881, 5.934], [0.279, 5.996, 12.289], [0.564, 8.286, 10.97], [7.826, 1.399, 9.757], [3.386, 0.126, 6.975], [2.248, 1.895, 10.495], [0.634, 4.959, 9.978], [2.026, 5.938, 6.138], [8.497, 0.209, 11.903], [7.497, 0.178, 13.186], [6.732, 3.708, 9.148], [6.88, 1.986, 5.281], [7.811, 8.13, 5.516], [4.512, 8.522, 8.962], [0.859, 4.606, 8.434], [10.091, 2.076, 11.013], [1.111, 2.11, 11.592], [1.22, 8.806, 6.628], [1.271, 5.037, 11.459], [5.21, 5.461, 10.494], [9.922, 4.499, 5.891], [8.8, 5.603, 5.496], [1.813, 5.718, 7.739], [5.887, 7.891, 8.443], [0.554, 7.602, 12.467], [1.263, 3.609, 12.215], [6.113, 9.946, 12.652], [4.932, 5.23, 7.894], [3.539, 5.602, 5.672], [2.079, 7.623, 13.056], [1.35, 0.952, 12.643], [0.9, 5.006, 5.375], [4.77, 9.523, 10.303], [10.406, 8.782, 9.541], [8.835, 8.072, 9.647], [10.026, 7.982, 13.656], [4.967, 3.49, 5.98], [1.839, 7.519, 5.885], [1.348, 9.781, 14.534], [8.409, 1.913, 5.857], [7.998, 6.759, 7.732], [3.024, 1.074, 8.219], [6.191, 5.181, 21.203], [7.302, 3.431, 20.913], [4.529, 10.45, 18.564], [10.024, 10.429, 20.715], [4.582, 5.817, 14.482], [7.633, 1.682, 22.727], [7.796, 7.307, 15.735], [4.824, 1.679, 22.679], [10.023, 3.424, 20.711], [3.526, 10.428, 22.302], [3.167, 7.963, 15.768], [2.054, 10.428, 20.91], [7.304, 10.433, 20.913], [1.956, 8.892, 17.18], [0.939, 1.678, 21.192], [5.864, 5.218, 19.134], [0.941, 8.678, 21.195], [2.382, 8.68, 22.725], [2.381, 1.681, 22.718], [8.778, 3.429, 22.3], [0.94, 5.177, 21.193], [9.953, 3.118, 18.529], [8.649, 1.579, 18.808], [8.614, 10.263, 16.786], [6.191, 8.683, 21.201], [5.938, 10.244, 17.081], [10.249, 7.007, 18.538], [1.6, 5.661, 15.25], [4.775, 10.431, 20.719], [4.592, 6.898, 18.706], [1.812, 4.948, 17.253], [8.778, 10.431, 22.302], [7.635, 5.18, 22.729], [2.334, 1.762, 16.759], [10.076, 1.68, 22.671], [4.825, 5.18, 22.678], [2.053, 6.928, 20.911], [6.188, 1.682, 21.202], [8.695, 2.976, 16.611], [3.225, 10.43, 16.973], [3.527, 6.928, 22.303], [3.524, 3.428, 22.302], [9.816, 10.403, 18.556], [10.021, 6.928, 20.711], [4.824, 8.678, 22.675], [3.446, 8.628, 18.648], [2.382, 5.178, 22.724], [10.439, 8.267, 16.249], [5.88, 1.704, 19.053], [8.78, 6.929, 22.303], [7.634, 8.685, 22.729], [0.653, 1.62, 19.069], [4.669, 3.549, 18.47], [3.385, 5.255, 18.557], [4.773, 6.929, 20.718], [10.076, 5.177, 22.668], [4.773, 3.429, 20.72], [2.054, 3.43, 20.907], [10.076, 8.674, 22.671], [9.716, 5.768, 17.035], [0.722, 8.867, 19.009], [5.997, 8.638, 19.087], [2.814, 1.422, 14.802], [7.106, 8.601, 17.305], [0.52, 4.994, 19.042], [7.303, 6.932, 20.918], [8.861, 2.848, 14.717], [9.517, 6.57, 15.217], [3.546, 10.034, 12.841], [8.712, 8.42, 18.543], [3.27, 3.592, 16.756], [8.531, 4.867, 14.532], [2.958, 6.715, 14.493], [6.337, 5.45, 15.745], [9.994, 9.95, 15.219], [0.776, 3.192, 17.002], [10.105, 1.326, 14.744], [3.472, 1.795, 18.506], [5.684, 7.061, 17.039], [5.976, 3.578, 16.903], [1.599, 6.925, 17.703], [0.643, 0.134, 16.936], [8.294, 9.802, 14.288], [7.092, 1.62, 17.269]]}, "structure_after_r2SCAN": {"cell_angstrom": [10.5, 10.5, 28.0], "elements": "Si O Si Si Si O O O O Si O O Si O O O O O Si O O Si O O Si Si O Si O Si O O O O Si O O Si O Si O O O Si Si O Si Si Si O Si O O O Si O O O O O O O O Si O O O O O Si O O Hf O Hf O O O O O O Hf O O O Hf Hf O Hf O O Hf Hf Hf O O Hf O Hf O O Hf Hf Hf O Hf O O O Hf O O Hf Hf Hf O O O O O O Hf O O Hf O O O O O O O O O O Hf O O Hf Hf O O O O Ta Y Ta O O O O O O O O Y", "tags": "000010011100010000011100110110011101101110000110110000111001101111001000221212122212212122222111211121122122221122122121122111222221111112111111111111111111", "positions_angstrom": [[8.664, 9.329, 6.265], [10.185, 8.838, 6.204], [7.684, 6.596, 6.118], [7.259, 2.282, 8.544], [4.693, 9.267, 11.899], [2.057, 10.131, 6.186], [5.978, 1.662, 7.75], [2.795, 5.471, 11.414], [4.59, 7.56, 11.975], [2.825, 2.391, 9.074], [9.453, 3.037, 5.271], [3.985, 9.291, 7.661], [4.941, 5.082, 6.291], [10.067, 10.328, 9.63], [10.035, 4.465, 7.52], [1.264, 8.725, 8.249], [8.048, 9.364, 7.785], [1.68, 3.224, 8.317], [7.469, 8.053, 8.584], [7.475, 1.444, 13.989], [3.602, 7.299, 9.545], [2.209, 0.038, 13.562], [6.226, 5.941, 5.775], [8.746, 0.332, 5.654], [5.289, 4.386, 9.218], [4.024, 6.455, 10.872], [8.416, 2.32, 7.428], [9.098, 0.806, 10.506], [4.175, 3.226, 9.339], [5.539, 1.998, 6.204], [4.389, 0.881, 5.934], [0.236, 5.892, 12.277], [0.627, 8.154, 10.795], [7.799, 1.356, 9.721], [3.386, 0.126, 6.975], [2.304, 1.931, 10.502], [0.614, 4.907, 9.983], [2.026, 5.938, 6.138], [8.472, 0.152, 11.819], [7.453, 0.035, 13.091], [6.771, 3.722, 9.124], [6.88, 1.986, 5.281], [7.811, 8.13, 5.516], [4.512, 8.522, 8.962], [0.859, 4.606, 8.434], [10.088, 2.035, 10.884], [1.081, 1.989, 11.527], [1.22, 8.806, 6.628], [1.235, 4.894, 11.472], [5.206, 5.413, 10.473], [9.922, 4.499, 5.891], [8.8, 5.603, 5.496], [1.813, 5.718, 7.739], [5.887, 7.891, 8.443], [0.615, 7.521, 12.285], [1.194, 3.471, 12.228], [6.022, 9.962, 12.517], [4.932, 5.23, 7.894], [3.539, 5.602, 5.672], [2.126, 7.448, 12.808], [1.221, 0.684, 12.414], [0.9, 5.006, 5.375], [4.741, 9.5, 10.262], [10.406, 8.75, 9.469], [8.83, 8.055, 9.63], [9.962, 7.941, 13.326], [4.967, 3.49, 5.98], [1.839, 7.519, 5.885], [1.344, 9.364, 14.278], [8.409, 1.913, 5.857], [7.998, 6.759, 7.732], [3.024, 1.074, 8.219], [6.117, 4.61, 20.638], [7.228, 2.86, 20.347], [4.47, 9.876, 18.022], [9.95, 9.858, 20.15], [4.722, 5.324, 13.97], [7.559, 1.111, 22.161], [7.813, 6.747, 15.192], [4.75, 1.108, 22.113], [9.949, 2.853, 20.146], [3.452, 9.857, 21.736], [3.307, 7.416, 15.376], [1.98, 9.857, 20.344], [7.23, 9.862, 20.348], [1.897, 8.335, 16.622], [0.865, 1.107, 20.627], [5.787, 4.624, 18.574], [0.867, 8.108, 20.629], [2.308, 8.108, 22.159], [2.308, 1.11, 22.152], [8.704, 2.858, 21.734], [0.867, 4.606, 20.628], [9.775, 2.607, 18.029], [8.585, 0.996, 18.218], [8.493, 9.675, 16.336], [6.118, 8.112, 20.636], [5.826, 9.661, 16.48], [10.195, 6.478, 17.945], [1.801, 5.174, 14.693], [4.701, 9.86, 20.153], [4.522, 6.329, 18.134], [1.634, 4.444, 16.664], [8.704, 9.86, 21.736], [7.561, 4.609, 22.164], [2.043, 1.172, 16.609], [10.002, 1.108, 22.106], [4.751, 4.609, 22.112], [1.979, 6.358, 20.346], [6.114, 1.111, 20.637], [8.358, 2.834, 16.425], [3.093, 9.931, 16.503], [3.453, 6.357, 21.738], [3.45, 2.858, 21.736], [9.66, 9.782, 18.061], [9.947, 6.356, 20.146], [4.751, 8.107, 22.109], [3.393, 8.066, 18.106], [2.308, 4.607, 22.158], [10.412, 7.708, 15.809], [5.834, 1.115, 18.468], [8.707, 6.358, 21.737], [7.561, 8.114, 22.163], [0.649, 1.185, 18.434], [4.508, 2.983, 17.964], [3.295, 4.763, 17.967], [4.7, 6.358, 20.153], [10.002, 4.606, 22.102], [4.7, 2.858, 20.154], [1.98, 2.859, 20.341], [10.003, 8.103, 22.105], [9.895, 5.231, 16.333], [0.642, 8.286, 18.476], [5.942, 8.094, 18.516], [2.554, 1.17, 14.609], [7.005, 8.038, 16.733], [0.396, 4.439, 18.462], [7.229, 6.361, 20.353], [9.177, 2.559, 14.697], [9.532, 6.135, 14.609], [3.453, 9.903, 12.68], [8.623, 7.816, 17.994], [2.956, 2.953, 16.505], [8.668, 4.359, 14.005], [3.133, 6.28, 14.006], [6.388, 4.784, 15.268], [9.86, 9.434, 14.813], [0.392, 2.685, 16.221], [10.001, 0.758, 14.398], [3.381, 1.173, 18.181], [5.705, 6.432, 16.508], [5.677, 2.965, 16.328], [1.575, 6.384, 17.193], [0.486, -0.451, 16.529], [8.058, 9.368, 13.992], [6.933, 1.094, 16.624]]}, "run_times": ["melt and quench of 2 cells with the learned potential PET-MAD, 64 runs (156 atoms): 2,221 to 5,518 s each on 4 vCPUs (AMD EPYC, Intel Xeon).", "r²SCAN relaxation, 127 runs (156 atoms): 96 to 543 s each on 16 vCPUs (AMD EPYC, Intel Xeon).", "HSE06 single point, 4 runs (156 atoms): 345 to 803 s each on 16 vCPUs (AMD EPYC, Intel Xeon)."]}